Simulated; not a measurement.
{"formula": "Ru2TiSn", "space_group": "Fm-3m", "property": "self-trapping of a carrier as a small polaron", "of": {"carrier": "hole"}, "method": {"name": "r²SCAN supercell at one k-point, searched from several distortions in PBEsol, with the carrier's self-interaction avoided by taking its energy from an orbital of the distorted, neutral cell and its forces from a run with a twentieth of it", "program": "VASP 6.6.1, with our DFT code for the permittivities", "known_error": "In 34 cases in oxides and halides, of which only three were free holes, it agreed with measurement on whether a carrier traps itself."}, "notes": ["A starting distortion around a single atom was calculated for Ru and Sn, and for no other element. Much of the valence-band top lies on Ru.", "The values leave out spin–orbit coupling.", "The remaining notes are on the crystal's structure and ground state.", "In an intermetallic compound, boride, carbide or silicide of a transition metal, the gap in r²SCAN can be too wide as well as too narrow."], "structure": {"cell": {"a": 6.252}, "sites": [["Ru", "8c", 0.25, 0.25, 0.25], ["Ti", "4a", 0, 0, 0], ["Sn", "4b", 0.5, 0.5, 0.5]], "relaxed_in": "r²SCAN", "starting_structure": "a calculated one from the Materials Cloud three-dimensional crystals database, as copied in the data set Massive Atomic Diversity"}, "values": {"trapping_energy_eV": 0.0}, "ground_state": {"method": "r²SCAN", "program": "our DFT code", "energy_above_hull_meV_per_atom": 0, "magnetic_order": "none"}, "notes_on_the_results": {"notes": ["The supercell has 52 atoms, and its images lie 9.9 Å apart. In that cell, at one mean-value k-point, away from Γ, VASP relaxed two starting distortions with PBEsol, in which none bound the hole, and then the likeliest of them with r²SCAN. In r²SCAN, at that k-point, the undistorted cell's highest filled orbital is 78% on Ru, 16% on Ti and 6% on Sn, counting only what lies within spheres about the atoms.", "No self-trapped hole was found. From the likeliest starting structure it spread too far to count as localised in both functionals, even when the forces that it exerts on the atoms were artificially increased. So the trapping energy is given as 0. A large polaron, wider than the cell, isn't ruled out."]}, "run_times": {"this_property": ["Our DFT code, r²SCAN single point (4 atoms, 5×5×5 k-mesh): 4 s on 4 vCPUs (Intel Xeon Platinum 8259CL).", "Our DFT code, r²SCAN DFPT permittivity and Born charges with their ground state (4 atoms, 5×5×5 k-mesh): 42 s on 4 vCPUs (AMD EPYC).", "Our DFT code, r²SCAN DFPT Γ-point phonons with their ground state (4 atoms, 5×5×5 k-mesh): 69 s on 4 vCPUs (AMD EPYC)."]}}